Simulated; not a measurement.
{"formula": "Cs2S", "space_group": "Pnma", "property": "Seebeck coefficient against doping and temperature", "of": {"carriers": "electrons"}, "method": {"name": "Boltzmann equation at a constant relaxation time, on r²SCAN's bands with spin–orbit coupling and without rVV10", "program": "The DFT code and BoltzTraP2 26.3.1", "known_error": "In our only tests with gaps over 1 eV in r²SCAN, on three oxides and TiCoSb, whose gaps reach 2.2 eV, it fell short of all 14 measured coefficients, typically by a third. Our checks add no k-points between the lines that a note describes, so a value can occasionally be off by several times what they show, above all where many bands cross near an edge, as in a supercell."}, "notes": ["Each mass is that of one parabolic band with as many electrons and the same conductivity or Seebeck coefficient.", "The values without an axis are for grains of all orientations side by side.", "While one sign of carrier conducts, the coefficient depends on how the relaxation time changes with energy, and not on its length. The second set of values has scattering in proportion to the density of states, which in doped crystals missed measurements by more, nearly always falling short, and sometimes had the wrong sign.", "Doping only moves the Fermi level in the static crystal's bands, which is crude at 10²¹ per cm³. Phonon drag and polarons are left out, and whether the crystal can be so doped or so heated isn't calculated.", "The remaining notes are on the crystal's structure and ground state.", "The gap in r²SCAN+rVV10 is typically 20 to 30% too narrow, by our tests."], "structure": {"cell": {"a": 8.416, "b": 5.356, "c": 10.377}, "sites": [["Cs", "4c", 0.0268, 0.25, 0.1769], ["Cs", "4c", 0.1495, 0.25, 0.5731], ["S", "4c", 0.2419, 0.25, 0.8897]], "relaxed_in": "r²SCAN+rVV10", "starting_structure": "a measured one from the Crystallography Open Database"}, "values": {"net_doping_per_cm3": [1e+18, 1e+19, 1e+20, 1e+21], "seebeck_coefficient_microvolt_per_K": {"300 K": [-367, -186, -84, -23], "600 K": [-495, -304, -150, -44], "900 K": [-572, -377, -200, -63]}, "seebeck_coefficient_with_scattering_by_density_of_states_microvolt_per_K": {"300 K": [-305, -120, -22, 1], "600 K": [-398, -206, -63, -1], "900 K": [-468, -273, -107, -6]}, "seebeck_coefficient_by_axis_microvolt_per_K": {"a": {"300 K": [-365, -186, -92, -25], "600 K": [-503, -312, -157, -45], "900 K": [-580, -384, -205, -64]}, "b": {"300 K": [-365, -182, -74, -27], "600 K": [-485, -293, -143, -54], "900 K": [-566, -371, -198, -79]}, "c": {"300 K": [-370, -189, -86, -18], "600 K": [-499, -308, -151, -33], "900 K": [-572, -376, -197, -49]}}, "conductivity_over_relaxation_time_1e18_per_ohm_m_s": {"300 K": [0.076, 0.74, 5.8, 38], "600 K": [0.064, 0.63, 5.5, 36], "900 K": [0.055, 0.55, 5.0, 33]}, "conductivity_over_relaxation_time_by_axis_1e18_per_ohm_m_s": {"a": {"300 K": [0.066, 0.64, 5.4, 37], "600 K": [0.058, 0.57, 5.2, 36], "900 K": [0.051, 0.51, 4.8, 33]}, "b": {"300 K": [0.08, 0.78, 5.4, 35], "600 K": [0.064, 0.62, 5.1, 34], "900 K": [0.053, 0.52, 4.6, 33]}, "c": {"300 K": [0.082, 0.8, 6.7, 42], "600 K": [0.071, 0.7, 6.2, 39], "900 K": [0.062, 0.61, 5.6, 35]}}, "fermi_level_above_the_conduction_band_bottom_eV": {"300 K": [-0.04, 0.03, 0.16, 0.46], "600 K": [-0.15, -0.03, 0.13, 0.45], "900 K": [-0.3, -0.12, 0.09, 0.42]}, "conductivity_mass_in_electron_masses": {"300 K": [0.37, 0.38, 0.48, 0.74], "600 K": [0.44, 0.45, 0.51, 0.77], "900 K": [0.51, 0.52, 0.56, 0.84]}, "seebeck_mass_in_electron_masses": {"300 K": [0.37, 0.39, 0.63, 0.76], "600 K": [0.51, 0.53, 0.66, 0.73], "900 K": [0.62, 0.62, 0.69, 0.72]}, "highest_power_factor_over_relaxation_time_1e10_W_per_m_K2_s": {"300 K": 4.3, "600 K": 13, "900 K": 23}, "doping_at_that_power_factor_per_cm3": {"300 K": 2e+20, "600 K": 2e+20, "900 K": 3e+20}, "seebeck_coefficient_at_that_power_factor_microvolt_per_K": {"300 K": -71, "600 K": -115, "900 K": -141}, "with_a_coefficient_of_at_least_100_microvolt_per_K": {"highest_power_factor_over_relaxation_time_1e10_W_per_m_K2_s": {"300 K": 3.7}, "doping_at_that_power_factor_per_cm3": {"300 K": 6e+19}, "seebeck_coefficient_at_that_power_factor_microvolt_per_K": {"300 K": -100}}, "gap_of_these_bands_eV": 2.87}, "ground_state": {"method": "r²SCAN+rVV10", "program": "dft", "energy_above_hull_meV_per_atom": 0, "magnetic_order": "none"}, "notes_on_the_results": {"notes": ["The bands have a gap of 2.87 eV, against a gap of 2.87 eV without spin–orbit coupling.", "Within 0.3 eV of their bottom, the conduction bands have minima at Γ (one valley) and at Γ (one valley, 0.11 eV higher).", "The sums count the calculated bands' states within 1.2 eV of the band edges, with BoltzTraP2's limit on the Fermi function's argument (fd._FD_XMAX) set to 60. For the second set, our script finds the mean squared velocity at each energy in bins of 0.005 meV, on up to eight randomly shifted k-meshes.", "BoltzTraP2 interpolated the bands from 343 k-points that symmetry leaves distinct, and misses further points near the edges by about 2 meV. The crystal's lattice planes lie up to 10.4 Å apart, so each k-point near a band edge was put on a line of 12 across the zone, at right angles to those planes. As a check, the sums were repeated with lines of half as many, and with a Fourier series that is smoother from one line to the next, each time with other random shifts. That changes the given tables of Seebeck coefficients and conductivities by 1% or less, with a coefficient's size taken as at least 86 μV/K and at most 500.", "The highest power factor is sought among the dopings of 10¹⁷ to 10²¹ per cm³ that give the coefficient the carriers' own sign, and leave the Fermi level within 0.5 eV of the gap. At 300 K its coefficient is under 100 μV/K in size, so the carriers' own conduction of heat would leave a poor thermoelectric."]}, "run_times": {"this_property": ["r²SCAN single point, 2 runs (12 atoms): 10 s (24 k-points) and 14 s (90 k-points) on 4 vCPUs (AMD EPYC).", "r²SCAN single point with band energies (12 atoms, 24 k-points, bands at 59 k-points): 10 s on 16 vCPUs (AMD EPYC).", "r²SCAN single point with band energies, 2 runs (12 atoms, 24 k-points): 9 s (bands at 7 k-points) and 13 s (bands at 14 k-points) on 4 vCPUs (AMD EPYC).", "r²SCAN+SOC single point with band energies, 3 runs (12 atoms, 24 k-points): from 17 s (bands at 24 k-points) to 45 s (bands at 90 k-points) on 16 vCPUs (AMD EPYC), summing to 84 s.", "r²SCAN+SOC single point with band energies (12 atoms, 24 k-points, bands at 238 k-points): 5.7 min on 16 vCPUs (Intel Xeon).", "BoltzTraP2, band interpolation and Boltzmann transport, 3 runs (12 atoms, 19 bands): from 16 s (230 irreducible k-points) to 37 s (343 irreducible k-points) on 4 vCPUs (AMD EPYC), summing to 69 s.", "BoltzTraP2, band interpolation and search for valleys (12 atoms, 19 bands, 111 irreducible k-points): 2 s on 4 vCPUs (AMD EPYC).", "Together these used 2.1 vCPU-hours."]}}